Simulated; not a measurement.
{"series": "A molecule breaks one of a surface atom's bonds (the etchant: HF; the proton's relay: H₂O; the surface: α-cristobalite SiO₂(101) with 4.9 single silanols per nm²; the site: 1; the bond: to *O (a back bond); the atom's end groups: F; the atom's bonds to the solid: 3)", "what_changes": "the strain, in %", "about": "These values are gathered from the members' own records, and the series may have further members that aren't given here. A pair of members is compared in the methods that have both. The methods disagree on it if two put it in opposite orders, each by more than any stated margin, and it's otherwise too close to tell if one is within that margin. Signs are counted likewise. A percentage is null where the mean size is within the margin. Agreement between methods doesn't show that they're right.", "quantities": [{"quantity": "the barrier from the lowest earlier minimum on the surface to the saddle, in eV", "methods_and_checks": ["Plane-wave PAW DFT on slabs in the DFT code, with no zero-point terms. A learned potential proposed the structures, r²SCAN+rVV10 converged them, and any other method is a single point on those. Where 17 saddles from the same search were set against experiments, mostly for small molecules on silicon and metals, r²SCAN+rVV10's energy from the gas was off by 0.38 eV on average (70% of their mean size), and too low in 16. Against seven measured activation energies of eliminations from silanes, halodisilanes and germanes in the gas, r²SCAN+rVV10 with zero-point terms was off by 0.18 eV on average (8%), and missed our mark on the changes between like reactions (0.28 eV off, or about 100% of their mean size). On those molecules ωB97M-V (7%) and CCSD(T) (5%) met our marks. The highest step of one atom's removal didn't predict the measured activation energies of eight whole etches of Si and SiO₂, and missed our mark. Three of those, all by halogens or their atoms, had a stage for which no path to a stable product was found, and the other five were off by 0.8 eV on average (about 80%). RPBE has no dispersion term, so can put a state that dispersion binds, as it does a large adsorbed molecule, far too high. The methods' agreement is therefore also counted without it. A value “on a cluster” is a hybrid's on the slab, corrected to the named method on a cluster that is cut from it, and so isn't independent of that hybrid's."], "agreement": {"margin": 0.03, "all methods but CCSD(T) on a cluster and RPBE": {"on_each_pair's_order": {"agree": 1, "disagree": 0}}, "all methods": {"on_each_pair's_order": {"agree": 1, "disagree": 0}}, "HSE06-D3(BJ) against r²SCAN+rVV10": {"on_each_pair's_order": {"agree": 1, "disagree": 0}, "mean_difference": 0.22, "mean_absolute_difference_as_percent_of_the_mean_size": 19.9}, "rev-vdW-DF2 against r²SCAN+rVV10": {"on_each_pair's_order": {"agree": 1, "disagree": 0}, "mean_difference": 0.11, "mean_absolute_difference_as_percent_of_the_mean_size": 10.0}, "ωB97M-V against r²SCAN+rVV10": {"on_each_pair's_order": {"agree": 1, "disagree": 0}, "mean_difference": 0.075, "mean_absolute_difference_as_percent_of_the_mean_size": 6.8}, "CCSD(T) on a cluster against r²SCAN+rVV10": {"on_each_pair's_order": {"agree": 1, "disagree": 0}, "mean_difference": 0.195, "mean_absolute_difference_as_percent_of_the_mean_size": 17.6}, "RPBE against r²SCAN+rVV10": {"on_each_pair's_order": {"agree": 1, "disagree": 0}, "mean_difference": 0.625, "mean_absolute_difference_as_percent_of_the_mean_size": 56.6}}}, {"quantity": "the largest rise on the whole way from the reactants to the products, any desorption included, in eV", "methods_and_checks": ["Plane-wave PAW DFT on slabs in the DFT code, with no zero-point terms. A learned potential proposed the structures, r²SCAN+rVV10 converged them, and any other method is a single point on those. Where 17 saddles from the same search were set against experiments, mostly for small molecules on silicon and metals, r²SCAN+rVV10's energy from the gas was off by 0.38 eV on average (70% of their mean size), and too low in 16. Against seven measured activation energies of eliminations from silanes, halodisilanes and germanes in the gas, r²SCAN+rVV10 with zero-point terms was off by 0.18 eV on average (8%), and missed our mark on the changes between like reactions (0.28 eV off, or about 100% of their mean size). On those molecules ωB97M-V (7%) and CCSD(T) (5%) met our marks. The highest step of one atom's removal didn't predict the measured activation energies of eight whole etches of Si and SiO₂, and missed our mark. Three of those, all by halogens or their atoms, had a stage for which no path to a stable product was found, and the other five were off by 0.8 eV on average (about 80%). RPBE has no dispersion term, so can put a state that dispersion binds, as it does a large adsorbed molecule, far too high. The methods' agreement is therefore also counted without it. A value “on a cluster” is a hybrid's on the slab, corrected to the named method on a cluster that is cut from it, and so isn't independent of that hybrid's."], "agreement": {"margin": 0.03, "all methods but CCSD(T) on a cluster and RPBE": {"on_each_pair's_order": {"agree": 1, "disagree": 0}}, "all methods": {"on_each_pair's_order": {"agree": 1, "disagree": 0}}, "HSE06-D3(BJ) against r²SCAN+rVV10": {"on_each_pair's_order": {"agree": 1, "disagree": 0}, "mean_difference": 0.115, "mean_absolute_difference_as_percent_of_the_mean_size": 9.5}, "rev-vdW-DF2 against r²SCAN+rVV10": {"on_each_pair's_order": {"agree": 1, "disagree": 0}, "mean_difference": 0.085, "mean_absolute_difference_as_percent_of_the_mean_size": 7.0}, "ωB97M-V against r²SCAN+rVV10": {"on_each_pair's_order": {"agree": 1, "disagree": 0}, "mean_difference": -0.035, "mean_absolute_difference_as_percent_of_the_mean_size": 2.9}, "CCSD(T) on a cluster against r²SCAN+rVV10": {"on_each_pair's_order": {"agree": 1, "disagree": 0}, "mean_difference": 0.085, "mean_absolute_difference_as_percent_of_the_mean_size": 7.0}, "RPBE against r²SCAN+rVV10": {"on_each_pair's_order": {"agree": 1, "disagree": 0}, "mean_difference": 0.515, "mean_absolute_difference_as_percent_of_the_mean_size": 42.4}}}, {"quantity": "the saddle's energy from the gas, in eV", "methods_and_checks": ["Plane-wave PAW DFT on slabs in the DFT code, with no zero-point terms. A learned potential proposed the structures, r²SCAN+rVV10 converged them, and any other method is a single point on those. Where 17 saddles from the same search were set against experiments, mostly for small molecules on silicon and metals, r²SCAN+rVV10's energy from the gas was off by 0.38 eV on average (70% of their mean size), and too low in 16. Against seven measured activation energies of eliminations from silanes, halodisilanes and germanes in the gas, r²SCAN+rVV10 with zero-point terms was off by 0.18 eV on average (8%), and missed our mark on the changes between like reactions (0.28 eV off, or about 100% of their mean size). On those molecules ωB97M-V (7%) and CCSD(T) (5%) met our marks. The highest step of one atom's removal didn't predict the measured activation energies of eight whole etches of Si and SiO₂, and missed our mark. Three of those, all by halogens or their atoms, had a stage for which no path to a stable product was found, and the other five were off by 0.8 eV on average (about 80%). RPBE has no dispersion term, so can put a state that dispersion binds, as it does a large adsorbed molecule, far too high. The methods' agreement is therefore also counted without it. A value “on a cluster” is a hybrid's on the slab, corrected to the named method on a cluster that is cut from it, and so isn't independent of that hybrid's."], "agreement": {"margin": 0.03, "all methods but CCSD(T) on a cluster and RPBE": {"on_each_pair's_order": {"agree": 1, "disagree": 0}}, "all methods": {"on_each_pair's_order": {"agree": 1, "disagree": 0}}, "HSE06-D3(BJ) against r²SCAN+rVV10": {"on_each_pair's_order": {"agree": 1, "disagree": 0}, "mean_difference": 0.305, "mean_absolute_difference_as_percent_of_the_mean_size": 110.9}, "rev-vdW-DF2 against r²SCAN+rVV10": {"on_each_pair's_order": {"agree": 1, "disagree": 0}, "mean_difference": 0.195, "mean_absolute_difference_as_percent_of_the_mean_size": 70.9}, "ωB97M-V against r²SCAN+rVV10": {"on_each_pair's_order": {"agree": 1, "disagree": 0}, "mean_difference": 0.235, "mean_absolute_difference_as_percent_of_the_mean_size": 85.5}, "CCSD(T) on a cluster against r²SCAN+rVV10": {"on_each_pair's_order": {"agree": 1, "disagree": 0}, "mean_difference": 0.395, "mean_absolute_difference_as_percent_of_the_mean_size": 143.6}, "RPBE against r²SCAN+rVV10": {"on_each_pair's_order": {"agree": 1, "disagree": 0}, "mean_difference": 1.24, "mean_absolute_difference_as_percent_of_the_mean_size": 450.9}}}, {"quantity": "the adsorption energy, in eV", "methods_and_checks": ["Plane-wave PAW DFT on slabs in the DFT code, with no zero-point terms. A learned potential proposed the structures, r²SCAN+rVV10 converged them, and any other method is a single point on those. Where 17 saddles from the same search were set against experiments, mostly for small molecules on silicon and metals, r²SCAN+rVV10's energy from the gas was off by 0.38 eV on average (70% of their mean size), and too low in 16. Against seven measured activation energies of eliminations from silanes, halodisilanes and germanes in the gas, r²SCAN+rVV10 with zero-point terms was off by 0.18 eV on average (8%), and missed our mark on the changes between like reactions (0.28 eV off, or about 100% of their mean size). On those molecules ωB97M-V (7%) and CCSD(T) (5%) met our marks. The highest step of one atom's removal didn't predict the measured activation energies of eight whole etches of Si and SiO₂, and missed our mark. Three of those, all by halogens or their atoms, had a stage for which no path to a stable product was found, and the other five were off by 0.8 eV on average (about 80%). RPBE has no dispersion term, so can put a state that dispersion binds, as it does a large adsorbed molecule, far too high. The methods' agreement is therefore also counted without it. A value “on a cluster” is a hybrid's on the slab, corrected to the named method on a cluster that is cut from it, and so isn't independent of that hybrid's."], "agreement": {"margin": 0.03, "all methods but CCSD(T) on a cluster and RPBE": {"on_each_pair's_order": {"agree": 1, "disagree": 0}}, "all methods": {"on_each_pair's_order": {"agree": 0, "disagree": 0, "too_close_to_tell": 1}}, "HSE06-D3(BJ) against r²SCAN+rVV10": {"on_each_pair's_order": {"agree": 1, "disagree": 0}, "mean_difference": 0.085, "mean_absolute_difference_as_percent_of_the_mean_size": 6.2}, "rev-vdW-DF2 against r²SCAN+rVV10": {"on_each_pair's_order": {"agree": 1, "disagree": 0}, "mean_difference": 0.085, "mean_absolute_difference_as_percent_of_the_mean_size": 6.2}, "ωB97M-V against r²SCAN+rVV10": {"on_each_pair's_order": {"agree": 1, "disagree": 0}, "mean_difference": 0.16, "mean_absolute_difference_as_percent_of_the_mean_size": 11.6}, "CCSD(T) on a cluster against r²SCAN+rVV10": {"on_each_pair's_order": {"agree": 1, "disagree": 0}, "mean_difference": 0.205, "mean_absolute_difference_as_percent_of_the_mean_size": 14.9}, "RPBE against r²SCAN+rVV10": {"on_each_pair's_order": {"agree": 0, "disagree": 0, "too_close_to_tell": 1}, "mean_difference": 0.615, "mean_absolute_difference_as_percent_of_the_mean_size": 44.6}}}, {"quantity": "the reaction energy, in eV"}]}